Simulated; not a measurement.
{"formula": "C5H7BClNO2", "space_group": "Pc", "property": "effective masses", "method": {"name": "r²SCAN+rVV10 without spin–orbit coupling or phonons, as the bare bands' conductivity masses, averaged over each edge's carriers at 300 K", "program": "The DFT code and BoltzTraP2 26.3.1"}, "notes": ["A carrier's mass is the harmonic mean over directions.", "The distance to the next band is the least at one k-point, among the states within 0.1 eV of the edge.", "Values are capped at 50 mₑ. A heavier mass is only rough, and the interpolation's noise can make it far too light.", "Coordinates of k are in the reciprocal axes of the conventional cell.", "The remaining notes are on the crystal's structure and ground state.", "In a crystal of molecules, the gap in r²SCAN+rVV10 was typically 35 to 45% narrower than by G₀W₀ in our tests."], "values": {"electron_mass_mₑ": 14, "electron_masses_by_direction_mₑ": {"along b": 8.9, "at 5° from the normal to the bc plane": 12, "at 5° from c": "over 50"}, "electron_density_of_states_mass_mₑ": 18, "effective_density_of_conduction_states_at_300_K_per_cm3": 1.9e+21, "conduction_bottom_at": "zone-boundary point k = (0.5, 0.5, 0)", "distance_to_the_next_conduction_band_eV": 0.0, "hole_mass_mₑ": 8.3, "hole_masses_by_direction_mₑ": {"at 23° from [101]": 3.6, "at 9° from [10−1]": 17, "along b": 45}, "hole_density_of_states_mass_mₑ": 11, "effective_density_of_valence_states_at_300_K_per_cm3": 8.8e+20, "valence_top_at": "near k = (0.5, 0.18, 0)", "distance_to_the_next_valence_band_eV": 0.0}, "structure": {"cell": {"a": 6.199, "b": 5.184, "c": 10.989, "beta": 106.03}, "sites": [["C", "2a", 0, 0.0094, 0], ["C", "2a", 0.0187, 0.1424, 0.398], ["C", "2a", 0.6798, 0.2485, 0.5074], ["C", "2a", 0.8254, 0.0481, 0.5536], ["C", "2a", 0.8687, 0.3401, 0.3541], ["H", "2a", 0.1476, 0.1089, 0.3502], ["H", "2a", 0.2227, 0.531, 0.175], ["H", "2a", 0.3514, 0.2144, 0.9307], ["H", "2a", 0.5434, 0.3038, 0.5456], ["H", "2a", 0.597, 0.5377, 0.372], ["H", "2a", 0.8003, 0.0634, 0.1317], ["H", "2a", 0.8734, 0.4626, 0.2751], ["B", "2a", 0.1659, 0.2414, 0.0539], ["O", "2a", 0.1183, 0.3863, 0.146], ["O", "2a", 0.3387, 0.3069, 0.006], ["N", "2a", 0.7062, 0.3878, 0.4099], ["Cl", "2a", 0.4365, 0.1615, 0.7559]], "relaxed_in": "r²SCAN+rVV10", "starting_structure": "a measured one from the Crystallography Open Database"}, "ground_state": {"method": "r²SCAN+rVV10", "program": "dft", "energy_above_hull_meV_per_atom": 205, "magnetic_order": "none"}, "notes_on_the_results": {"notes": ["The conduction band comes within 0.02 eV of its bottom at the zone-boundary point k = (0.5, 0, 0) too.", "Electrons, whose edge lies at the zone-boundary point k = (0.5, 0.5, 0): 8.89 mₑ along b, 11.7 at 5° from the normal to the bc plane and 60 at 5° from c, with a harmonic mean of 14.0. Their band comes within 0.02 eV of that edge at the zone-boundary point k = (0.5, 0, 0), where the gap counts as direct. Their density-of-states mass, with all bands and valleys, is 17.8 mₑ. At the edge's own wavevector, the next band lies 0.01 eV higher. Among the states within 0.1 eV of the edge, that vertical distance falls to zero.", "The valence band comes within 0.02 eV of its top at the zone-boundary point k = (0.5, 0, 0) too.", "The remaining notes are on the crystal's structure and ground state.", "Its volume ends 6% smaller than in the measured structure from which it began. The calculation leaves out thermal and zero-point expansion."], "on_the_method": {"known_error": "We have no test on crystals of molecules or on bands as narrow as its electrons' and holes', whose masses depend strongly on the functional, and whose real carriers often hop as small polarons."}}, "run_times": {"this_property": ["r²SCAN+rVV10 single point with band energies, 6 runs (34 atoms, 32 k-points): from 7 s (bands at 2 k-points) to 26 s (bands at 283 k-points) on 16 vCPUs, summing to 1.9 min.", "BoltzTraP2, band interpolation and Boltzmann transport (34 atoms, 8 bands, 367 irreducible k-points): 6 s on 4 vCPUs (AMD EPYC).", "Together these used 31 vCPU-minutes."]}}